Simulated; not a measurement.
{"formula": "ScWMo", "space_group": "Imma", "property": "Bader charges", "method": {"name": "r²SCAN, with Bader's analysis of the density", "program": "our DFT code", "known_error": "In our tests on over 100 crystals, our DFT code's and VASP's mean charges of an element differed by 0.01 e in the median, and by about 0.3 e at most, in perchlorates, where our DFT code's match a calculation with all the electrons."}, "notes": ["A Bader charge is not an oxidation state: in a salt it's usually smaller, and in an alloy it also counts how the atoms share the space.", "Our own script averages the atoms' charges, and gives any maximum of the density on a bond between two like atoms of a non-metal or metalloid to those atoms.", "Electrons between the atoms, as in an electride, count as an atom's unless the density has a maximum there.", "The values leave out spin–orbit coupling."], "structure": {"cell": {"a": 5.347, "b": 5.39, "c": 7.596}, "sites": [["Sc", "4e", 0, 0.25, 0.6253], ["W", "4a", 0, 0, 0], ["Mo", "4c", 0.25, 0.25, 0.25]], "relaxed_in": "r²SCAN", "starting_structure": "a calculated one from the Alexandria database"}, "values": {"mean_charges_e": {"Sc": 1.53, "W": -0.89, "Mo": -0.64}, "mean_basin_volumes_Å3": {"Sc": 11.2, "W": 22.8, "Mo": 20.7}}, "ground_state": {"method": "r²SCAN", "program": "our DFT code", "energy_above_hull_meV_per_atom": 62, "magnetic_order": "none"}, "run_times": {"this_property": ["Our DFT code, r²SCAN single point with Bader charges (6 atoms, 9×9×9 k-mesh): 16 s on 4 vCPUs (AMD EPYC)."]}}